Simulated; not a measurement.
{"material": "amorphous Ti₀.₇La₀.₃O₁.₅₉N₀.₁₈ on Si", "family": "amorphous insulators on silicon, germanium and other cubic channels", "design": {"channel": "Si", "host": "Ti", "guest": "La", "share": 0.3, "nitrogen": 0.1}, "what": "one periodic stack of amorphous Ti₀.₇La₀.₃O₁.₅₉N₀.₁₈ and Si(001), with two interfaces", "formula": "La12Ti28N8O78Si88", "method": "A stack is periodic, with two abrupt interfaces on Si(001), and has no native oxide, interlayer, hydrogen or fixed charge. The insulator has just enough extra anions to take the electrons of the faces' cut bonds. The insulator was melted and quenched between the faces by the learned potential PET-MAD, with every mass set to 25 u, under restraints that keep the channel whole, its back bonds free of anions, the anions apart and the film unpolarised. Then r²SCAN relaxed it for up to about eight steps at one k-point, with the channel's inner planes held, and lined up the two sides by the potentials at their atoms. The insulator's edges are medians over 6 cells of the glass alone, which PET-MAD quenched and r²SCAN relaxed. They are from PBE0 with 1/ε∞ of exact exchange, in one snapshot of PET-MAD's zero-point and 300 K vibrations. The channel's edges are HSE06's at r²SCAN's lattice, with the valence edge raised as spin–orbit coupling raises r²SCAN's. The code is our DFT code, but for the channel's lattice and spin–orbit shift and the glass's ε∞, which are VASP's.", "check_against_measurements": {"summary": "This method failed its check, against internal photoemission from one group on 12 channels and photoemission from seven groups on silicon. Between channels, a change in the insulator's conduction edge over the channel's valence edge was 0.68 eV off (root mean square), where 0.5 was allowed and predicting no change gives 0.70. A change of insulator was 0.69 eV off for electrons, against 0.64, and 0.87 for holes, against 0.92. Without silica, both were about twice as far off as predicting no change. Against internal photoemission, the conduction edges of insulators other than silica lay 0.5 eV too low on silicon, on average, and 0.5 eV too high on germanium. Barriers for holes were 0.7 eV too high on average, and Al₂O₃'s and HfO₂'s on silicon 0.9 to 2.3 eV too high. Nine of the alloy channels weren't compared, SiGe among them. The channel's gap, which the barrier for electrons subtracts, is unchecked, as are the density, the permittivity and the bonds.", "properties": {}}, "caveats": ["The potential feels no long-range field, and it sets where the ions near the interface end up, and so the interface's dipole. Melting eight pairs again in r²SCAN moved their mean barriers by up to 0.7 eV, and the standard errors leave that out.", "A stack has a gap if r²SCAN gives it over 0.3 eV at its one k-point. The others are averaged in, and the mean is unsound if they are the majority.", "By our own rule, a cell is partly crystallised if its cations' strongest Bragg peak is over half a perfect crystal's. Glassy ones have 0.15 to 0.4 of it, and some lie between.", "The hybrid's gaps of these glasses can miss those of real films by about 2 eV either way. Silica's is 9.9 eV against a measured 8.9 (Afanas'ev and Stesmans, 2000)."], "against_photoemission": "This very pair wasn't compared. In the check's TiO₂ on Si, the barrier for holes is 1.13 eV above one group's measured value. Nitrogen moves the valence edge, and this design may miss by another amount.", "this_stack": {"electron_barrier_ev": 0.738, "hole_barrier_ev": 2.385, "r2scan_gap_at_one_k_point_ev": 0.674}, "mean_of_all_stacks": {"electron_barrier_ev": 0.541, "hole_barrier_ev": 2.58, "percent_with_a_gap": 100.0}, "partly_crystallised": false, "strongest_bragg_peak_of_the_cations": 0.269, "mean_atom_of_the_channel_faces": {"bonds_to_insulator_anions": 1.938, "bonds_to_insulator_cations": 0.125, "bonds_along_the_face": 0.0, "share_with_under_four_bonds": 0.062}, "largest_force_left_ev_angstrom": 0.106, "quench_ps": 13.8, "structure_from_learned_potential": {"lattice_angstrom": [[10.88, 0.0, 0.0], [0.0, 10.88, 0.0], [0.0, 0.0, 31.0]], "sites_fractional": [["Si", 0.04, 0.0313, 0.4254], ["Si", 0.2415, 0.2266, 0.4394], ["Si", 0.9796, 0.49, 0.4389], ["Si", 0.2846, 0.7473, 0.4435], ["Si", 0.4719, 0.9796, 0.4427], ["Si", 0.7867, 0.2667, 0.4432], ["Si", 0.5324, 0.5204, 0.4357], ["Si", 0.7323, 0.7343, 0.4401], ["Si", 0.1319, 0.3795, 0.3988], ["Si", 0.3765, 0.1191, 0.3948], ["Si", 0.1328, 0.8574, 0.3989], ["Si", 0.3834, 0.6206, 0.3932], ["Si", 0.6357, 0.3673, 0.3974], ["Si", 0.8763, 0.1268, 0.3935], ["Si", 0.6234, 0.8796, 0.3982], ["Si", 0.8708, 0.6252, 0.3941], ["Si", 0.0067, 0.2559, 0.3517], ["Si", 0.2476, 0.9962, 0.352], ["Si", 0.9993, 0.7493, 0.352], ["Si", 0.2509, 0.4994, 0.3516], ["Si", 0.502, 0.2491, 0.3527], ["Si", 0.7481, 0.999, 0.352], ["Si", 0.5035, 0.7545, 0.3512], ["Si", 0.7493, 0.4977, 0.3506], ["Si", 0.125, 0.125, 0.3071], ["Si", 0.375, 0.375, 0.3071], ["Si", 0.125, 0.625, 0.3071], ["Si", 0.375, 0.875, 0.3071], ["Si", 0.625, 0.125, 0.3071], ["Si", 0.875, 0.375, 0.3071], ["Si", 0.625, 0.625, 0.3071], ["Si", 0.875, 0.875, 0.3071], ["Si", 0.0, 0.0, 0.2632], ["Si", 0.25, 0.25, 0.2632], ["Si", 0.0, 0.5, 0.2632], ["Si", 0.25, 0.75, 0.2632], ["Si", 0.5, 0.0, 0.2632], ["Si", 0.75, 0.25, 0.2632], ["Si", 0.5, 0.5, 0.2632], ["Si", 0.75, 0.75, 0.2632], ["Si", 0.125, 0.375, 0.2193], ["Si", 0.375, 0.125, 0.2193], ["Si", 0.125, 0.875, 0.2193], ["Si", 0.375, 0.625, 0.2193], ["Si", 0.625, 0.375, 0.2193], ["Si", 0.875, 0.125, 0.2193], ["Si", 0.625, 0.875, 0.2193], ["Si", 0.875, 0.625, 0.2193], ["Si", 0.0, 0.25, 0.1755], ["Si", 0.25, 0.0, 0.1755], ["Si", 0.0, 0.75, 0.1755], ["Si", 0.25, 0.5, 0.1755], ["Si", 0.5, 0.25, 0.1755], ["Si", 0.75, 0.0, 0.1755], ["Si", 0.5, 0.75, 0.1755], ["Si", 0.75, 0.5, 0.1755], ["Si", 0.125, 0.125, 0.1316], ["Si", 0.375, 0.375, 0.1316], ["Si", 0.125, 0.625, 0.1316], ["Si", 0.375, 0.875, 0.1316], ["Si", 0.625, 0.125, 0.1316], ["Si", 0.875, 0.375, 0.1316], ["Si", 0.625, 0.625, 0.1316], ["Si", 0.875, 0.875, 0.1316], ["Si", 0.9946, 0.0031, 0.0846], ["Si", 0.2458, 0.2494, 0.0888], ["Si", 0.001, 0.4994, 0.0873], ["Si", 0.248, 0.7487, 0.0853], ["Si", 0.4962, 0.0033, 0.09], ["Si", 0.7519, 0.2482, 0.0875], ["Si", 0.5021, 0.5037, 0.0874], ["Si", 0.7495, 0.7507, 0.0854], ["Si", 0.1256, 0.372, 0.0436], ["Si", 0.3664, 0.1211, 0.0464], ["Si", 0.1172, 0.874, 0.0409], ["Si", 0.3796, 0.6237, 0.0408], ["Si", 0.6285, 0.3762, 0.0453], ["Si", 0.8659, 0.1274, 0.0378], ["Si", 0.622, 0.89, 0.0451], ["Si", 0.8724, 0.615, 0.0418], ["Si", 0.9878, 0.2663, 0.997], ["Si", 0.2685, 0.9777, 0.9992], ["Si", 0.9876, 0.7461, 0.998], ["Si", 0.2866, 0.4587, 0.0021], ["Si", 0.4906, 0.2546, 0.0074], ["Si", 0.6917, 0.0491, 0.995], ["Si", 0.4876, 0.7794, 0.0016], ["Si", 0.7714, 0.4651, 0.9958], ["O", 0.0091, 0.5666, 0.4812], ["O", 0.3795, 0.0318, 0.7583], ["O", 0.1804, 0.8571, 0.7715], ["O", 0.6853, 0.636, 0.5584], ["O", 0.1581, 0.3627, 0.8013], ["La", 0.3202, 0.9219, 0.6225], ["O", 0.7662, 0.2044, 0.49], ["O", 0.7175, 0.0196, 0.5551], ["O", 0.3501, 0.2866, 0.7366], ["O", 0.6742, 0.4696, 0.8521], ["O", 0.0394, 0.6196, 0.8765], ["La", 0.9771, 0.1716, 0.6536], ["N", 0.1214, 0.1295, 0.4554], ["O", 0.4649, 0.2822, 0.6523], ["La", 0.5298, 0.1595, 0.7247], ["O", 0.8621, 0.6354, 0.6152], ["Ti", 0.3908, 0.379, 0.5196], ["Ti", 0.2148, 0.0146, 0.7227], ["Ti", 0.1475, 0.1735, 0.5185], ["O", 0.2406, 0.4961, 0.8741], ["La", 0.6228, 0.1645, 0.612], ["O", 0.8835, 0.3783, 0.4518], ["O", 0.1628, 0.1228, 0.7733], ["O", 0.569, 0.7543, 0.9579], ["O", 0.7657, 0.2302, 0.6844], ["O", 0.8696, 0.8021, 0.9721], ["O", 0.1712, 0.8189, 0.5548], ["O", 0.2723, 0.7063, 0.6279], ["Ti", 0.3551, 0.3947, 0.9181], ["Ti", 0.2713, 0.2863, 0.6868], ["O", 0.7337, 0.5542, 0.7773], ["O", 0.5677, 0.0182, 0.6638], ["Ti", 0.8308, 0.1241, 0.5382], ["Ti", 0.0617, 0.938, 0.5636], ["O", 0.5868, 0.1549, 0.9837], ["O", 0.2856, 0.8856, 0.6953], ["Ti", 0.1068, 0.505, 0.8299], ["O", 0.5031, 0.063, 0.8519], ["O", 0.0287, 0.1622, 0.8715], ["La", 0.4074, 0.814, 0.7604], ["O", 0.2403, 0.0636, 0.5483], ["O", 0.4787, 0.4606, 0.4792], ["O", 0.9528, 0.4159, 0.8468], ["Ti", 0.601, 0.4528, 0.7932], ["Ti", 0.2259, 0.598, 0.6662], ["O", 0.7084, 0.9851, 0.9477], ["O", 0.0826, 0.6864, 0.9638], ["O", 0.4703, 0.5441, 0.8051], ["O", 0.2579, 0.6778, 0.4887], ["O", 0.4575, 0.5455, 0.8987], ["Ti", 0.7404, 0.3883, 0.6985], ["Ti", 0.6735, 0.6185, 0.6145], ["La", 0.8763, 0.9761, 0.7573], ["Ti", 0.6581, 0.8772, 0.6772], ["O", 0.6296, 0.783, 0.6256], ["Ti", 0.0812, 0.2611, 0.7607], ["O", 0.6095, 0.3847, 0.7346], ["O", 0.0588, 0.6097, 0.6636], ["O", 0.7061, 0.5025, 0.95], ["La", 0.3264, 0.1839, 0.8178], ["O", 0.2703, 0.1154, 0.6749], ["N", 0.2967, 0.2508, 0.4914], ["La", 0.3909, 0.9175, 0.8966], ["O", 0.587, 0.8491, 0.7269], ["O", 0.9278, 0.2105, 0.7838], ["O", 0.4302, 0.776, 0.8377], ["La", 0.963, 0.8143, 0.6542], ["N", 0.5001, 0.0349, 0.4924], ["O", 0.0621, 0.2084, 0.9571], ["O", 0.744, 0.7726, 0.889], ["La", 0.9044, 0.6567, 0.537], ["Ti", 0.7257, 0.8175, 0.9417], ["Ti", 0.4133, 0.1148, 0.5342], ["O", 0.6836, 0.0746, 0.7793], ["O", 0.5241, 0.5316, 0.6209], ["Ti", 0.1614, 0.6231, 0.9163], ["O", 0.7736, 0.7106, 0.694], ["Ti", 0.1293, 0.7071, 0.7604], ["N", 0.2628, 0.4322, 0.6429], ["O", 0.2648, 0.265, 0.897], ["O", 0.2316, 0.6317, 0.8091], ["Ti", 0.918, 0.2527, 0.8427], ["O", 0.38, 0.8604, 0.4518], ["N", 0.3917, 0.3535, 0.98], ["O", 0.5459, 0.2786, 0.8065], ["O", 0.8212, 0.7801, 0.7847], ["O", 0.9955, 0.0695, 0.5284], ["N", 0.3149, 0.4834, 0.5599], ["O", 0.7779, 0.7848, 0.4866], ["O", 0.8366, 0.2019, 0.5884], ["Ti", 0.9227, 0.5095, 0.6501], ["O", 0.0999, 0.5837, 0.5701], ["Ti", 0.2717, 0.6736, 0.549], ["O", 0.4078, 0.7571, 0.5582], ["Ti", 0.3638, 0.6273, 0.848], ["O", 0.0081, 0.5971, 0.7895], ["O", 0.7413, 0.4598, 0.6446], ["Ti", 0.8425, 0.6609, 0.7427], ["O", 0.2772, 0.727, 0.8983], ["O", 0.2513, 0.6464, 0.723], ["O", 0.7665, 0.2013, 0.8592], ["O", 0.473, 0.0217, 0.5797], ["O", 0.8814, 0.4802, 0.7102], ["La", 0.5964, 0.8483, 0.5401], ["Ti", 0.6315, 0.1459, 0.8288], ["O", 0.9914, 0.7571, 0.7275], ["Ti", 0.6013, 0.4599, 0.9041], ["O", 0.2331, 0.0266, 0.9514], ["Ti", 0.4217, 0.406, 0.6125], ["O", 0.0441, 0.0147, 0.708], ["O", 0.6265, 0.6293, 0.4514], ["O", 0.3779, 0.8759, 0.9845], ["O", 0.2437, 0.0409, 0.8692], ["O", 0.8113, 0.9541, 0.683], ["O", 0.1091, 0.3036, 0.5519], ["O", 0.8832, 0.3695, 0.9827], ["N", 0.102, 0.2883, 0.7027], ["O", 0.0875, 0.984, 0.6189], ["La", 0.8361, 0.6276, 0.8444], ["O", 0.5121, 0.3229, 0.9063], ["Ti", 0.1529, 0.4379, 0.586], ["Ti", 0.1576, 0.1407, 0.9098], ["O", 0.9281, 0.8486, 0.573], ["O", 0.0011, 0.3892, 0.6231], ["O", 0.2377, 0.4994, 0.9537], ["N", 0.4705, 0.2794, 0.5602]]}, "structure_after_r2scan": {"lattice_angstrom": [[10.88, 0.0, 0.0], [0.0, 10.88, 0.0], [0.0, 0.0, 31.0]], "sites_fractional": [["Si", 0.0412, 0.0345, 0.4256], ["Si", 0.2431, 0.2289, 0.4386], ["Si", 0.9799, 0.4894, 0.4383], ["Si", 0.2854, 0.7502, 0.4436], ["Si", 0.4729, 0.9807, 0.4419], ["Si", 0.7864, 0.2679, 0.4417], ["Si", 0.5324, 0.5213, 0.4354], ["Si", 0.7328, 0.7342, 0.4391], ["Si", 0.1335, 0.3811, 0.3988], ["Si", 0.3773, 0.12, 0.3945], ["Si", 0.1327, 0.8573, 0.3996], ["Si", 0.3829, 0.6216, 0.3936], ["Si", 0.6345, 0.3675, 0.3974], ["Si", 0.8763, 0.1272, 0.393], ["Si", 0.6247, 0.8805, 0.3982], ["Si", 0.872, 0.6251, 0.3939], ["Si", 0.0084, 0.2569, 0.3515], ["Si", 0.2476, 0.9968, 0.3519], ["Si", 0.9997, 0.7495, 0.3518], ["Si", 0.2516, 0.5008, 0.3512], ["Si", 0.5026, 0.2497, 0.3522], ["Si", 0.7484, 0.9993, 0.3515], ["Si", 0.5036, 0.7547, 0.3513], ["Si", 0.7492, 0.4978, 0.3506], ["Si", 0.125, 0.125, 0.3071], ["Si", 0.375, 0.375, 0.3071], ["Si", 0.125, 0.625, 0.3071], ["Si", 0.375, 0.875, 0.3071], ["Si", 0.625, 0.125, 0.3071], ["Si", 0.875, 0.375, 0.3071], ["Si", 0.625, 0.625, 0.3071], ["Si", 0.875, 0.875, 0.3071], ["Si", 0.0, 0.0, 0.2632], ["Si", 0.25, 0.25, 0.2632], ["Si", 0.0, 0.5, 0.2632], ["Si", 0.25, 0.75, 0.2632], ["Si", 0.5, 0.0, 0.2632], ["Si", 0.75, 0.25, 0.2632], ["Si", 0.5, 0.5, 0.2632], ["Si", 0.75, 0.75, 0.2632], ["Si", 0.125, 0.375, 0.2193], ["Si", 0.375, 0.125, 0.2193], ["Si", 0.125, 0.875, 0.2193], ["Si", 0.375, 0.625, 0.2193], ["Si", 0.625, 0.375, 0.2193], ["Si", 0.875, 0.125, 0.2193], ["Si", 0.625, 0.875, 0.2193], ["Si", 0.875, 0.625, 0.2193], ["Si", 0.0, 0.25, 0.1755], ["Si", 0.25, 0.0, 0.1755], ["Si", 0.0, 0.75, 0.1755], ["Si", 0.25, 0.5, 0.1755], ["Si", 0.5, 0.25, 0.1755], ["Si", 0.75, 0.0, 0.1755], ["Si", 0.5, 0.75, 0.1755], ["Si", 0.75, 0.5, 0.1755], ["Si", 0.125, 0.125, 0.1316], ["Si", 0.375, 0.375, 0.1316], ["Si", 0.125, 0.625, 0.1316], ["Si", 0.375, 0.875, 0.1316], ["Si", 0.625, 0.125, 0.1316], ["Si", 0.875, 0.375, 0.1316], ["Si", 0.625, 0.625, 0.1316], ["Si", 0.875, 0.875, 0.1316], ["Si", 0.9947, 0.0029, 0.0849], ["Si", 0.2458, 0.2492, 0.0887], ["Si", 0.001, 0.4987, 0.0874], ["Si", 0.2484, 0.7485, 0.0854], ["Si", 0.4959, 0.0034, 0.0899], ["Si", 0.7519, 0.2486, 0.0876], ["Si", 0.5019, 0.5041, 0.0874], ["Si", 0.7503, 0.7504, 0.0856], ["Si", 0.1256, 0.3721, 0.0434], ["Si", 0.3666, 0.1215, 0.046], ["Si", 0.1179, 0.8741, 0.041], ["Si", 0.3798, 0.6241, 0.0403], ["Si", 0.6283, 0.377, 0.0455], ["Si", 0.8662, 0.1274, 0.0379], ["Si", 0.6231, 0.8897, 0.0452], ["Si", 0.872, 0.6141, 0.0419], ["Si", 0.9872, 0.2667, 0.9972], ["Si", 0.2691, 0.9776, 0.9995], ["Si", 0.9884, 0.7449, 0.9988], ["Si", 0.2869, 0.4583, 0.0021], ["Si", 0.4918, 0.2546, 0.0075], ["Si", 0.6931, 0.049, 0.9958], ["Si", 0.4886, 0.7806, 0.0015], ["Si", 0.7714, 0.4646, 0.996], ["O", 0.0084, 0.5633, 0.4815], ["O", 0.3749, 0.0352, 0.7563], ["O", 0.1764, 0.8562, 0.7713], ["O", 0.6831, 0.6386, 0.5583], ["O", 0.1582, 0.3604, 0.8019], ["La", 0.3171, 0.9262, 0.6196], ["O", 0.763, 0.2064, 0.4889], ["O", 0.7215, 0.0221, 0.5553], ["O", 0.3466, 0.2888, 0.7358], ["O", 0.6728, 0.468, 0.8523], ["O", 0.0383, 0.6165, 0.8762], ["La", 0.977, 0.1776, 0.6518], ["N", 0.123, 0.1334, 0.455], ["O", 0.4689, 0.2864, 0.6515], ["La", 0.5296, 0.1655, 0.7245], ["O", 0.8599, 0.6389, 0.6146], ["Ti", 0.3889, 0.3836, 0.5197], ["Ti", 0.2113, 0.0204, 0.7198], ["Ti", 0.149, 0.1779, 0.5183], ["O", 0.2401, 0.4939, 0.8739], ["La", 0.6223, 0.1684, 0.6112], ["O", 0.8837, 0.3781, 0.4512], ["O", 0.1571, 0.1215, 0.7725], ["O", 0.5688, 0.7569, 0.9573], ["O", 0.7678, 0.2339, 0.6828], ["O", 0.8706, 0.8039, 0.9733], ["O", 0.1784, 0.827, 0.5572], ["O", 0.2743, 0.707, 0.6263], ["Ti", 0.3532, 0.393, 0.9178], ["Ti", 0.2661, 0.2903, 0.6866], ["O", 0.731, 0.5538, 0.7773], ["O", 0.5671, 0.0224, 0.6641], ["Ti", 0.8309, 0.1292, 0.5371], ["Ti", 0.0601, 0.9398, 0.5626], ["O", 0.5888, 0.1553, 0.9842], ["O", 0.2794, 0.8903, 0.693], ["Ti", 0.1048, 0.5034, 0.8302], ["O", 0.4995, 0.06, 0.851], ["O", 0.0267, 0.1614, 0.871], ["La", 0.4011, 0.8191, 0.7604], ["O", 0.243, 0.069, 0.5482], ["O", 0.4776, 0.4648, 0.4794], ["O", 0.9505, 0.415, 0.8464], ["Ti", 0.5994, 0.4523, 0.7936], ["Ti", 0.2261, 0.6016, 0.6654], ["O", 0.7111, 0.9868, 0.9479], ["O", 0.0823, 0.6864, 0.9637], ["O", 0.4674, 0.5415, 0.8054], ["O", 0.256, 0.684, 0.4893], ["O", 0.4563, 0.5442, 0.8989], ["Ti", 0.7406, 0.3906, 0.6983], ["Ti", 0.6732, 0.6229, 0.6144], ["La", 0.8771, 0.9752, 0.7581], ["Ti", 0.6533, 0.8796, 0.6767], ["O", 0.6298, 0.7873, 0.625], ["Ti", 0.0781, 0.2621, 0.7614], ["O", 0.6096, 0.3835, 0.7348], ["O", 0.0593, 0.6142, 0.6626], ["O", 0.7052, 0.5025, 0.9501], ["La", 0.3221, 0.1811, 0.8181], ["O", 0.2617, 0.1209, 0.672], ["N", 0.2978, 0.2539, 0.491], ["La", 0.3866, 0.9157, 0.8967], ["O", 0.5801, 0.8407, 0.725], ["O", 0.9246, 0.2112, 0.7841], ["O", 0.4268, 0.7754, 0.837], ["La", 0.9597, 0.8194, 0.6543], ["N", 0.5005, 0.0384, 0.4916], ["O", 0.0602, 0.2091, 0.9567], ["O", 0.7494, 0.7738, 0.8898], ["La", 0.9007, 0.6553, 0.5356], ["Ti", 0.7277, 0.8193, 0.9425], ["Ti", 0.4137, 0.1185, 0.5332], ["O", 0.6808, 0.0741, 0.7787], ["O", 0.5224, 0.5354, 0.6211], ["Ti", 0.1599, 0.6209, 0.9165], ["O", 0.7746, 0.7078, 0.6939], ["Ti", 0.1284, 0.7054, 0.7605], ["N", 0.2607, 0.4349, 0.6426], ["O", 0.2635, 0.2619, 0.8967], ["O", 0.2287, 0.6304, 0.8092], ["Ti", 0.9147, 0.252, 0.843], ["O", 0.3823, 0.8617, 0.4524], ["N", 0.3921, 0.354, 0.9799], ["O", 0.5425, 0.2762, 0.806], ["O", 0.8223, 0.7797, 0.7851], ["O", 0.995, 0.0729, 0.5277], ["N", 0.3143, 0.4887, 0.5603], ["O", 0.7777, 0.7851, 0.4859], ["O", 0.8341, 0.2112, 0.5866], ["Ti", 0.9215, 0.5148, 0.6502], ["O", 0.0993, 0.589, 0.5694], ["Ti", 0.2734, 0.6781, 0.5498], ["O", 0.4106, 0.7616, 0.5579], ["Ti", 0.3622, 0.6259, 0.8478], ["O", 0.0067, 0.5941, 0.789], ["O", 0.7391, 0.4648, 0.6452], ["Ti", 0.8433, 0.6601, 0.7428], ["O", 0.2749, 0.7251, 0.8977], ["O", 0.2515, 0.6499, 0.7224], ["O", 0.7624, 0.2007, 0.8587], ["O", 0.4743, 0.0256, 0.5789], ["O", 0.8835, 0.4788, 0.7102], ["La", 0.5969, 0.8524, 0.5388], ["Ti", 0.628, 0.1441, 0.8284], ["O", 0.9904, 0.755, 0.727], ["Ti", 0.5993, 0.4581, 0.9044], ["O", 0.233, 0.0265, 0.9515], ["Ti", 0.422, 0.4092, 0.6125], ["O", 0.0403, 0.0164, 0.7063], ["O", 0.6273, 0.6297, 0.4509], ["O", 0.3789, 0.877, 0.9843], ["O", 0.2401, 0.0388, 0.8689], ["O", 0.807, 0.9531, 0.6842], ["O", 0.1106, 0.3046, 0.5533], ["O", 0.8829, 0.3697, 0.9822], ["N", 0.099, 0.2922, 0.7033], ["O", 0.0809, 0.9898, 0.6176], ["La", 0.8347, 0.6269, 0.8444], ["O", 0.51, 0.3212, 0.9059], ["Ti", 0.1535, 0.4437, 0.5856], ["Ti", 0.155, 0.1389, 0.9101], ["O", 0.93, 0.8465, 0.5716], ["O", 0.0002, 0.3947, 0.6234], ["O", 0.2364, 0.497, 0.9535], ["N", 0.4701, 0.2836, 0.5598]]}, "definitions": "The barrier for holes is the channel's valence edge less the insulator's, and that for electrons is the insulator's conduction edge less the channel's. By our own rule, the glass's valence edge passes over one filled level for every 20 anions, which in oxides usually puts it 0.2 to 0.7 eV under the highest, and with nitrogen can put it further. Its conduction edge passes over up to as many empty levels that are spread over fewer than ten atoms.", "run_times": ["r²SCAN and HSE06 on the channel's crystal in our DFT code (8 atoms): 26 s on 16 vCPUs (Intel Xeon).", "melt, quench and vibrations of the glass with PET-MAD, 6 runs (102 atoms): 1,131 to 2,560 s each on 4 vCPUs (AMD EPYC, Intel Xeon).", "r²SCAN relaxation of the glass in our DFT code, 6 runs (102 atoms): 212 to 563 s each on 16 vCPUs (AMD EPYC, Intel Xeon).", "levels of the glass in our DFT code, once with HSE06 and twice with dielectric-dependent PBE0, 6 runs (102 atoms): 344 to 578 s each on 16 vCPUs (AMD EPYC, Intel Xeon).", "melt and quench of the insulator on the channel with PET-MAD, 10 runs (214 atoms): 973 to 1,450 s each on 16 vCPUs (AMD EPYC, Intel Xeon).", "r²SCAN relaxation of the stack in our DFT code, 10 runs (214 atoms): 121 to 235 s each on 16 vCPUs (AMD EPYC, Intel Xeon)."]}